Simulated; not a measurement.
{"formula": "RbBaPO4", "space_group": "Pnma", "property": "effective masses", "method": {"name": "r²SCAN without spin–orbit coupling or phonons, as the bare bands' conductivity masses, averaged over each edge's carriers at 300 K", "program": "The DFT code and BoltzTraP2 26.3.1", "known_error": "We have no test on bands as narrow as its holes', whose masses depend strongly on the functional, and whose real carriers often hop as small polarons, while in our tests the electrons' masses of 12 semiconductors were 8% off HSE06's."}, "notes": ["A carrier's mass is the harmonic mean over directions.", "The distance to the next band is the least at one k-point, among the states within 0.1 eV of the edge.", "The remaining notes are on the crystal's structure and ground state.", "The gap in r²SCAN is typically 20 to 30% too narrow, by our tests."], "values": {"electron_mass_mₑ": 0.49, "electron_masses_by_direction_mₑ": {"along b": 0.44, "along c": 0.47, "along a": 0.57}, "electron_density_of_states_mass_mₑ": 0.48, "effective_density_of_conduction_states_at_300_K_per_cm3": 8.4e+18, "conduction_bottom_at": "Γ", "distance_to_the_next_conduction_band_eV": 0.67, "hole_mass_mₑ": 6.9, "hole_masses_by_direction_mₑ": {"along a": 6.1, "along c": 7.1, "along b": 7.8}, "hole_density_of_states_mass_mₑ": 11, "effective_density_of_valence_states_at_300_K_per_cm3": 8.6e+20, "valence_top_at": "Γ", "distance_to_the_next_valence_band_eV": 0.0}, "structure": {"cell": {"a": 7.832, "b": 5.734, "c": 10.082}, "sites": [["Rb", "4c", 0.1562, 0.25, 0.0872], ["Ba", "4c", 0.4946, 0.25, 0.8067], ["P", "4c", 0.2319, 0.25, 0.4158], ["O", "4c", 0.0342, 0.25, 0.4168], ["O", "4c", 0.2994, 0.25, 0.5606], ["O", "8d", 0.2042, 0.5285, 0.8436]], "relaxed_in": "r²SCAN", "starting_structure": "a calculated one from the Materials Project"}, "ground_state": {"method": "r²SCAN", "program": "dft", "energy_above_hull_meV_per_atom": 0, "magnetic_order": "none"}, "run_times": {"this_property": ["r²SCAN single point with band energies, 6 runs (28 atoms, 24 k-points): from 12 s (bands at 25 k-points) to 42 s (bands at 320 k-points) on 16 vCPUs, summing to 2.7 min.", "BoltzTraP2, band interpolation and Boltzmann transport (28 atoms, 13 bands, 360 irreducible k-points): 12 s on 4 vCPUs (Intel Xeon).", "Together these used 44 vCPU-minutes."]}}